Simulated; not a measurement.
{"formula": "RbCd2Cl5", "space_group": "Cmcm", "property": "band gap", "method": {"name": "HSE06, without phonons or spin–orbit coupling, but for the values that name the coupling", "program": "dft"}, "notes": ["Coordinates of k are in the reciprocal axes of the conventional cell."], "structure": {"cell": {"a": 5.438, "b": 11.889, "c": 13.048}, "sites": [["Rb", "4c", 0, 0.0031, 0.25], ["Cd", "8f", 0, 0.352, 0.0585], ["Cl", "4c", 0, 0.2824, 0.25], ["Cl", "8f", 0, 0.1577, 0.5341], ["Cl", "8f", 0, 0.4446, 0.6219]], "relaxed_in": "r²SCAN+rVV10", "starting_structure": "a calculated one from the Alexandria database"}, "values": {"band_gap_eV": 4.21, "gap_type": "indirect", "valence_top_at": "zone-boundary point k = (0, 1, 0)", "conduction_bottom_at": "Γ", "least_direct_gap_eV": 4.34, "least_direct_gap_at": "Γ", "band_gap_with_spin_orbit_eV": 4.21}, "ground_state": {"method": "r²SCAN+rVV10", "program": "dft", "energy_above_hull_meV_per_atom": 31, "band_gap_eV": 3.45, "magnetic_order": "none"}, "notes_on_the_results": {"notes": ["Spin–orbit coupling doesn't change the gap in r²SCAN on this structure, and so is taken not to change HSE06's."], "on_the_method": {"known_error": "In our tests on ten ionic halides to which it gave 4 to 6 eV, HSE06 was 1.1 to 2.6 eV narrower than the measured band gap."}}, "run_times": {"this_property": ["HSE06 single point with band energies (16 atoms, 24 k-points, bands at 3 k-points): 17 s on 16 vCPUs (AMD EPYC).", "r²SCAN single point, 2 runs (16 atoms): 8 s (24 k-points) and 27 s (120 k-points) on 4 vCPUs.", "r²SCAN single point with band energies (16 atoms, 24 k-points, bands at 50 k-points): 24 s on 16 vCPUs (Intel Xeon).", "r²SCAN single point with band energies (16 atoms, 24 k-points, bands at 21 k-points): 30 s on 4 vCPUs (Intel Xeon).", "r²SCAN+SOC single point with band energies (16 atoms, 24 k-points, with a search for the band edges over many further k-points): 20 s on 16 vCPUs (AMD EPYC).", "Together these used 21 vCPU-minutes.", "Of these, the runs added for a study of the band edges with spin–orbit coupling (methods run: r²SCAN, r²SCAN+SOC) used 16 vCPU-minutes.", "A calculation may also rest on runs that weren't added for it."]}}